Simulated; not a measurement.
{"material": "Pm-3m ScPd₃(111) on P6₃/mmc Nb₂AlC(0001)", "family": "joints between two conductors", "design": {"substrate": "Nb2AlC", "film": "ScPd3", "fit": 1}, "method": "One abrupt interface between two stoichiometric slabs in vacuum, at 0 K, with the film strained to the substrate. Indices are on the axes of each space group's standard setting. Each crystal was relaxed beforehand in r²SCAN+rVV10 in VASP. The learned potential PET-MAD ranked its faces and endings, and with D3 chose the arrangement, and but for magnetic metals and some other magnets set the film's thinning and inner displacements and each slab's far face, which DFT holds as they are. r²SCAN+rVV10 in our DFT code (PAW, 480 eV, dipole correction) relaxed up to 6 Å on each side of the interface, and the same atoms of each slab alone, for up to three pairs of endings. The values are those of the pair with the highest work of separation less the cost of its two cuts, which is the potential's less what the bare slabs gain in DFT.", "check_against_measurements": {"summary": "The works were compared with published values for 30 pairs. The 6 pairs of solid elements, whose values rest on estimated surface energies, were 0.27 J/m² off (root mean square), but the 24 of a metal on a carbide, nitride or boride, mostly measured as liquid drops and then raised by 28% (the median by which the solid metals' calculated surface energies exceed their liquids' measured surface tensions), were 1.3 J/m² too high on average, and their differences hardly beat predicting none (1.15 against 1.26 J/m²). The work functions of 41 faces, nearly all of elements, were 0.31 eV off, and 0.11 eV too low on average. Works between other compounds, and the distance, are unchecked. About a fifth of the library was added after this comparison: most of its magnets, ordered alloys and semimetals, every crystal of over 24 atoms, and those with Pr, Nd or a noble gas.", "properties": {"work of separation": {"bar": "missed, with an error in a change of 1.18 J/m², against a bar of 0.45 and 1.44 for predicting no change", "least_change_taken_as_resolved": "1.45 J/m²"}, "contact potential": {"bar": "missed, with an error in a change of 0.41 eV, against a bar of 0.30 and 0.82 for predicting no change", "least_change_taken_as_resolved": "0.45 eV"}}}, "warnings": ["Nothing tests how far the two crystals would react in time, or whether this interface could be grown. Other faces, endings or oxygen contents can give very different values."], "substrate": {"formula": "Nb2AlC", "space_group": "P6_3/mmc", "lattice_lengths_A": [3.097, 3.097, 13.922], "face": "(0001)", "cells_in_the_ending": 1, "outer_planes_before_relaxing": "Nb, C at 1.3 Å, Nb at 2.5 Å", "on_the_relaxed_bare_face": "each element's outermost atom lies at a depth of 0.0 Å for Nb, 1.2 Å for C and 4.7 Å for Al", "bare_work_function_eV": 4.83}, "film": {"formula": "ScPd3", "space_group": "Pm-3m", "lattice_lengths_A": [3.966, 3.966, 3.966], "face": "(111)", "cells_in_the_ending": 1, "outer_planes_before_relaxing": "ScPd₃, ScPd₃ at 2.3 Å", "on_the_relaxed_bare_face": "each element's outermost atom lies at a depth of 0.0 Å for Pd and 0.1 Å for Sc", "note": "The lattice lengths are the unstrained crystal's, and the bare levels the strained film's.", "bare_work_function_eV": 4.62}, "fit": "1 cell of ScPd₃(111) on 3 of Nb₂AlC(0001), with [1-10] along [1-100], in 24.9 Å² and 48 atoms; the film is strained by −4.4% and −4.4% in the plane and +3.3% along its normal", "values": {"work_of_separation_J_per_m2": 4.41, "shortest_distance_across_A": 2.59, "contact_potential_eV": -0.21}, "standard_errors": {}, "definitions": {"work_of_separation_J_per_m2": "The energy to part the interface into two relaxed slabs, with the film still strained.", "shortest_distance_across_A": "The shortest distance between an atom of the substrate and one of the film.", "contact_potential_eV": "The film's work function less the substrate's, on the bare faces that join."}, "search": ["the learned potential PET-MAD, with D3's dispersion, relaxed 32 placings of 2 pairs of endings, and has a work of separation of 4.69 J/m² for this one", "Nb₂AlC ends, before relaxing and in one cell of its face, in Nb, C at 1.3 Å, Nb at 2.5 Å", "ScPd₃ ends, before relaxing and in one cell of its face, in ScPd₃, ScPd₃ at 2.3 Å"], "other_endings": ["in the same DFT with Nb₂AlC ending in Al, Nb at 2.2 Å, which ranks 0.52 J/m² behind: contact potential +0.40 eV and work of separation 3.88 J/m², with a bare work function of 4.22 eV for Nb₂AlC and Pd–Al nearest across (its joined cell's furthest atom, of Pd, moved 0.29 Å)"], "bonding": "shortest distance across 2.59 Å (Pd–Nb, the film's atom first); contacts within 1.17 times their covalent radii and 0.7 Å of both atoms' shortest: Pd–Nb 20.1 per nm² at 2.59–2.83 Å, Sc–Nb 8.0 per nm² at 3.13–3.15 Å", "structure": {"cell_A": [[0.0, 5.363, 0.0], [-4.645, -2.682, 0.0], [0.0, 0.0, 40.32]], "symbols": "Al Nb C Nb Al Nb C Nb Al Nb C Nb Al Nb C Nb Al Nb C Nb Al Nb C Nb Sc Pd Pd Pd Sc Pd Pd Pd Sc Pd Pd Pd Sc Pd Pd Pd Sc Pd Pd Pd Sc Pd Pd Pd", "substrate_atoms": 24, "positions_from_the_learned_potential_A": [[-3.09, 1.79, 7.18], [-1.55, 0.89, 9.4], [-3.1, 0.0, 10.63], [-3.1, 1.79, 11.89], [-1.55, 0.89, 14.12], [-3.09, 1.78, 16.35], [-3.08, 0.01, 17.61], [-1.54, 0.89, 18.9], [-4.64, -0.9, 7.18], [-3.1, 3.57, 9.4], [-0.0, 0.0, 10.63], [-0.0, 1.79, 11.89], [-3.1, -1.79, 14.12], [-0.0, 1.78, 16.35], [-0.01, 0.0, 17.61], [-3.09, -1.78, 18.79], [-1.54, 4.47, 7.18], [-0.0, 3.57, 9.4], [-1.55, 2.68, 10.63], [-1.55, 4.47, 11.89], [-0.0, 3.58, 14.12], [-1.55, -0.89, 16.35], [-1.55, 2.66, 17.61], [-0.01, 3.56, 18.79], [-0.78, 2.26, 33.14], [-3.1, 0.91, 33.1], [-3.1, -1.75, 33.1], [-0.79, -0.42, 33.1], [-2.33, -0.42, 30.79], [-0.01, 0.92, 30.78], [-0.01, 3.6, 30.78], [-2.33, 2.26, 30.78], [-3.87, 2.26, 28.44], [-1.55, 3.6, 28.44], [-1.55, 0.92, 28.44], [-3.87, -0.42, 28.44], [-0.78, 2.26, 26.07], [-3.1, 0.92, 26.07], [-3.1, -1.76, 26.07], [-0.78, -0.42, 26.07], [-2.33, -0.44, 23.71], [-4.64, -1.75, 23.74], [-0.0, 3.6, 23.69], [-2.32, 2.27, 23.74], [-3.87, 2.26, 21.5], [-1.54, 3.59, 21.16], [-1.56, 0.92, 21.47], [-3.89, -0.44, 21.16]], "relaxed_positions_A": [[-3.09, 1.79, 7.18], [-1.55, 0.89, 9.4], [-3.1, 0.0, 10.63], [-3.1, 1.79, 11.89], [-1.55, 0.89, 14.12], [-3.1, 1.78, 16.36], [-3.1, 0.0, 17.62], [-1.58, 0.89, 18.89], [-4.64, -0.9, 7.18], [-3.1, 3.57, 9.4], [-0.0, 0.0, 10.63], [0.0, 1.79, 11.89], [-3.1, -1.79, 14.12], [-0.01, 1.79, 16.36], [-0.02, 0.0, 17.62], [-3.11, -1.78, 18.81], [-1.54, 4.47, 7.18], [-0.0, 3.57, 9.4], [-1.55, 2.68, 10.63], [-1.55, 4.47, 11.89], [0.0, 3.58, 14.12], [-1.55, -0.89, 16.36], [-1.56, 2.67, 17.62], [-0.02, 3.57, 18.82], [-0.74, 2.27, 33.17], [-3.05, 0.92, 33.13], [-3.05, -1.74, 33.13], [-0.75, -0.41, 33.13], [-2.28, -0.41, 30.82], [0.04, 0.93, 30.81], [0.04, 3.61, 30.82], [-2.28, 2.27, 30.82], [-3.83, 2.27, 28.47], [-1.51, 3.61, 28.47], [-1.51, 0.93, 28.47], [-3.83, -0.41, 28.47], [-0.74, 2.27, 26.1], [-3.06, 0.93, 26.1], [-3.06, -1.75, 26.1], [-0.74, -0.41, 26.1], [-2.29, -0.41, 23.74], [-4.6, -1.74, 23.77], [0.03, 3.61, 23.7], [-2.28, 2.29, 23.77], [-3.82, 2.25, 21.55], [-1.51, 3.59, 21.15], [-1.5, 0.93, 21.48], [-3.85, -0.44, 21.16]], "largest_force_eV_per_A": 0.04}, "run_times": ["structure search with the learned potential PET-MAD and D3 (48 atoms): 116 s on 16 vCPUs (AMD EPYC).", "r²SCAN+rVV10 relaxation of a slab in our DFT code, 5 runs (24 to 48 atoms): 36 to 144 s each on 16 vCPUs (Intel Xeon).", "r²SCAN+rVV10 single point of a slab in our DFT code, 5 runs (24 to 48 atoms): 35 to 171 s each on 16 vCPUs (Intel Xeon)."]}